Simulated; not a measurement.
{"formula": "AgC4N3", "space_group": "Ima2", "property": "Raman spectrum", "method": {"name": "harmonic modes at Γ, from force constants by displacements in r²SCAN+rVV10, and Born charges and Raman tensors by perturbation theory in r²SCAN, with Placzek's formula for a powder's areas at 532 nm and 300 K, off resonance", "program": "The DFT code, with our own scripts for the modes, their symmetries and their areas", "known_error": "In our tests on 40 insulators, half of 110 measured Raman lines were met within 1.4%, and nine in ten within 7%; the line of largest area was the one that is measured strongest in 8 of 10 crystals (whose spectra we took from memory), and no efficiency was set against a measured one."}, "notes": ["Strongest means of largest area. Widths aren't calculated, and a narrow line may stand taller.", "Only a few kinds of bond are examined in naming a mode's motion, so it may also stretch others.", "Polar modes are given at their transverse frequencies, with only the Raman area that is scattered within about 15 cm⁻¹ of those. Their longitudinal and oblique waves scatter at other frequencies, and are left out of the lines, the total and the shares.", "Stability away from Γ wasn't calculated.", "The remaining notes are on the crystal's structure and ground state.", "The gap in r²SCAN+rVV10 is typically 20 to 30% too narrow, by our tests."], "structure": {"cell": {"a": 7.872, "b": 9.461, "c": 6.375}, "sites": [["Ag", "4b", 0.25, 0.1395, 0], ["C", "4b", 0.25, 0.5525, 0.0734], ["C", "4b", 0.25, 0.6247, 0.8824], ["C", "8c", 0.0955, 0.6599, 0.789], ["N", "4b", 0.25, 0.0053, 0.7337], ["N", "8c", 0.0355, 0.1892, 0.2169]], "relaxed_in": "r²SCAN+rVV10", "starting_structure": "a calculated one from the Materials Project"}, "values": {"lines_allowed_by_symmetry": 45, "strongest_line_cm-1": 2298, "strongest_line_percent_of_area": 24, "strongest_line_efficiency_1e-9_per_cm_per_sr": 730, "total_efficiency_1e-9_per_cm_per_sr": 3000, "lines": [{"frequency_cm-1": 41, "symmetry": "A1", "area_percent_of_strongest": null, "kinetic_energy_and_motion": "Ag 93%"}, {"frequency_cm-1": 44, "symmetry": "A2", "area_percent_of_strongest": null, "kinetic_energy_and_motion": "Ag 76%"}, {"frequency_cm-1": 46, "symmetry": "B1", "area_percent_of_strongest": null, "kinetic_energy_and_motion": "N 76%, C 20%; turns C₄N₃ groups"}, {"frequency_cm-1": 53, "symmetry": "B2", "area_percent_of_strongest": 7, "kinetic_energy_and_motion": "Ag 67%, C 18%, N 15%"}, {"frequency_cm-1": 67, "symmetry": "A2", "area_percent_of_strongest": 27, "kinetic_energy_and_motion": "N 65%, C 25%; turns C₄N₃ groups"}, {"frequency_cm-1": 91, "symmetry": "A1", "area_percent_of_strongest": 2, "kinetic_energy_and_motion": "N 54%, C 32%; shifts C₄N₃ groups"}, {"frequency_cm-1": 91, "symmetry": "B1", "area_percent_of_strongest": 6, "kinetic_energy_and_motion": "N 51%, Ag 25%, C 24%"}, {"frequency_cm-1": 97, "symmetry": "B2", "area_percent_of_strongest": 2, "kinetic_energy_and_motion": "N 63%, C 30%; turns C₄N₃ groups"}, {"frequency_cm-1": 115, "symmetry": "A1", "area_percent_of_strongest": 18, "kinetic_energy_and_motion": "N 74%, C 19%"}, {"frequency_cm-1": 117, "symmetry": "A2", "area_percent_of_strongest": "<1", "kinetic_energy_and_motion": "N 66%, C 28%; turns C₄N₃ groups"}, {"frequency_cm-1": 138, "symmetry": "B1", "area_percent_of_strongest": 3, "kinetic_energy_and_motion": "N 75%"}, {"frequency_cm-1": 139, "symmetry": "B2", "area_percent_of_strongest": "<1", "kinetic_energy_and_motion": "Ag 44%, C 40%, N 17%"}, {"frequency_cm-1": 159, "symmetry": "A1", "area_percent_of_strongest": 4, "kinetic_energy_and_motion": "N 57%, C 36%; shifts C₄N₃ groups"}, {"frequency_cm-1": 179, "symmetry": "B2", "area_percent_of_strongest": 3, "kinetic_energy_and_motion": "N 90%; bends C₄N₃ groups"}, {"frequency_cm-1": 181, "symmetry": "A2", "area_percent_of_strongest": 6, "kinetic_energy_and_motion": "N 90%; bends C₄N₃ groups"}, {"frequency_cm-1": 185, "symmetry": "A1", "area_percent_of_strongest": 8, "kinetic_energy_and_motion": "C 51%, N 48%; bends C₄N₃ groups"}, {"frequency_cm-1": 195, "symmetry": "B2", "area_percent_of_strongest": 5, "kinetic_energy_and_motion": "C 43%, N 32%, Ag 24%"}, {"frequency_cm-1": 222, "symmetry": "A2", "area_percent_of_strongest": 5, "kinetic_energy_and_motion": "N 54%, C 39%"}, {"frequency_cm-1": 226, "symmetry": "B1", "area_percent_of_strongest": 29, "kinetic_energy_and_motion": "N 64%, C 31%; bends C₄N₃ groups"}, {"frequency_cm-1": 249, "symmetry": "B2", "area_percent_of_strongest": 6, "kinetic_energy_and_motion": "N 59%, C 41%; bends C₄N₃ groups"}, {"frequency_cm-1": 269, "symmetry": "A1", "area_percent_of_strongest": 14, "kinetic_energy_and_motion": "C 40%, N 38%, Ag 23%"}, {"frequency_cm-1": 398, "symmetry": "B1", "area_percent_of_strongest": "<1", "kinetic_energy_and_motion": "C 79%, N 21%; bends C₄N₃ groups"}, {"frequency_cm-1": 401, "symmetry": "A2", "area_percent_of_strongest": "<1", "kinetic_energy_and_motion": "C 76%, N 24%; bends C₄N₃ groups"}, {"frequency_cm-1": 462, "symmetry": "A1", "area_percent_of_strongest": 2, "kinetic_energy_and_motion": "C 78%, N 22%; bends C₄N₃ groups"}, {"frequency_cm-1": 469, "symmetry": "B2", "area_percent_of_strongest": "<1", "kinetic_energy_and_motion": "C 79%, N 21%; bends C₄N₃ groups"}, {"frequency_cm-1": 475, "symmetry": "B1", "area_percent_of_strongest": "<1", "kinetic_energy_and_motion": "C 78%, N 22%; bends C₄N₃ groups"}, {"frequency_cm-1": 478, "symmetry": "A2", "area_percent_of_strongest": 2, "kinetic_energy_and_motion": "C 78%, N 22%; bends C₄N₃ groups"}, {"frequency_cm-1": 567, "symmetry": "B2", "area_percent_of_strongest": "<1", "kinetic_energy_and_motion": "C 92%; bends C₄N₃ groups"}, {"frequency_cm-1": 569, "symmetry": "A1", "area_percent_of_strongest": "<1", "kinetic_energy_and_motion": "C 91%; bends C₄N₃ groups"}, {"frequency_cm-1": 616, "symmetry": "B1", "area_percent_of_strongest": 1, "kinetic_energy_and_motion": "C 85%; bends C₄N₃ groups"}, {"frequency_cm-1": 621, "symmetry": "A2", "area_percent_of_strongest": "<1", "kinetic_energy_and_motion": "C 85%; bends C₄N₃ groups"}, {"frequency_cm-1": 624, "symmetry": "B2", "area_percent_of_strongest": 2, "kinetic_energy_and_motion": "C 82%, N 18%; bends C₄N₃ groups"}, {"frequency_cm-1": 627, "symmetry": "A1", "area_percent_of_strongest": 3, "kinetic_energy_and_motion": "C 82%, N 18%; bends C₄N₃ groups"}, {"frequency_cm-1": 712, "symmetry": "A1", "area_percent_of_strongest": 40, "kinetic_energy_and_motion": "N 63%, C 37%; stretches C–C symmetrically"}, {"frequency_cm-1": 716, "symmetry": "B2", "area_percent_of_strongest": 2, "kinetic_energy_and_motion": "N 62%, C 37%; stretches C–C symmetrically"}, {"frequency_cm-1": 1272, "symmetry": "B2", "area_percent_of_strongest": "<1", "kinetic_energy_and_motion": "C 80%, N 20%; stretches C–C antisymmetrically"}, {"frequency_cm-1": 1272, "symmetry": "A1", "area_percent_of_strongest": "<1", "kinetic_energy_and_motion": "C 80%, N 20%; stretches C–C antisymmetrically"}, {"frequency_cm-1": 1280, "symmetry": "B1", "area_percent_of_strongest": "<1", "kinetic_energy_and_motion": "C 80%, N 20%; stretches C–C antisymmetrically"}, {"frequency_cm-1": 1280, "symmetry": "A2", "area_percent_of_strongest": "<1", "kinetic_energy_and_motion": "C 80%, N 20%; stretches C–C antisymmetrically"}, {"frequency_cm-1": 2223, "symmetry": "A2", "area_percent_of_strongest": 6, "kinetic_energy_and_motion": "C 65%, N 35%; stretches C–N"}, {"frequency_cm-1": 2228, "symmetry": "B1", "area_percent_of_strongest": 29, "kinetic_energy_and_motion": "C 64%, N 36%; stretches C–N"}, {"frequency_cm-1": 2237, "symmetry": "A1", "area_percent_of_strongest": 36, "kinetic_energy_and_motion": "C 64%, N 36%; stretches C–N"}, {"frequency_cm-1": 2242, "symmetry": "B2", "area_percent_of_strongest": 23, "kinetic_energy_and_motion": "C 64%, N 36%; stretches C–N"}, {"frequency_cm-1": 2298, "symmetry": "A1", "area_percent_of_strongest": 100, "kinetic_energy_and_motion": "C 63%, N 37%; stretches C–N"}, {"frequency_cm-1": 2299, "symmetry": "B2", "area_percent_of_strongest": 20, "kinetic_energy_and_motion": "C 63%, N 37%; stretches C–N"}], "optical_modes_by_where_symmetry_allows_them": {"Raman": "10A2", "Raman and infrared": "13A1 + 9B1 + 13B2"}, "mean_electronic_permittivity": 3.38}, "ground_state": {"method": "r²SCAN+rVV10", "program": "dft", "energy_above_hull_meV_per_atom": 525, "magnetic_order": "none"}, "notes_on_the_results": {"notes": ["Its lines under 50 cm⁻¹ aren't counted among the strongest, in the shares or in the efficiencies. They lie close to the laser's own line, and their areas go nearly as the inverse square of an unsure frequency. As calculated, and in percent of the strongest line above 50 cm⁻¹, those areas are 29 at 41, 32 at 44 and 20 at 46 cm⁻¹.", "A spectrum might not resolve the strongest and the line at 2298.6 cm⁻¹. As one line, they would have an efficiency of 876 × 10⁻⁹ per cm and steradian, but only vibrations that symmetry makes equal count as one line here.", "In the vibration at 2298 cm⁻¹, with the largest move of an atom taken as 0.1 Å, the first-order changes of length include +0.11 to +0.17 Å for C–N (1.16 Å long), −0.11 to −0.06 Å for C–C (1.39 to 1.40 Å long) and −0.07 to −0.04 Å for Ag–N (2.12 to 2.23 Å long, and changing most at 2.12).", "For the three strongest lines above 50 cm⁻¹, the sites with at least 15% of the kinetic energy are: C1 (35%), C3 (28%), N1 (21%) and N2 (16%) in the A1 line at 2298 cm⁻¹; N2 (40%), C3 (23%) and N1 (23%) in the A1 line at 712 cm⁻¹; C3 (35%), C1 (26%), N2 (21%) and N1 (16%) in the A1 line at 2237 cm⁻¹. An element's sites are numbered in the structure's order."]}, "run_times": {"this_property": ["r²SCAN+rVV10 finite-difference Γ-point phonons with their ground state (16 atoms, 45 k-points): 93 s on 16 vCPUs (Intel Xeon).", "r²SCAN DFPT permittivity and Born charges with their ground state (16 atoms, 45 k-points, further k-points of its own for the field's response): 31 s on 4 vCPUs (Intel Xeon 6975P-C).", "r²SCAN DFPT Raman tensors and χ⁽²⁾ with their ground state (16 atoms, 3×3×3 k-mesh, 4×4×4 k-mesh for the density and further k-points of its own for the field's response): 52 s on 16 vCPUs (Intel Xeon).", "Together these used 41 vCPU-minutes."]}}